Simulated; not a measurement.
{"formula": "BaMg6Si2", "space_group": "P4/mmm", "property": "Bader charges", "method": {"name": "r²SCAN, with Bader's analysis of the density", "program": "our DFT code", "known_error": "In our tests on over 100 crystals, our DFT code's and VASP's mean charges of an element differed by 0.01 e in the median, and by about 0.3 e at most, in perchlorates, where our DFT code's match a calculation with all the electrons."}, "notes": ["Sites are numbered by element in the order of the structure's list, and are given only where an element's atoms differ by 0.05 e or more.", "A Bader charge is not an oxidation state: in a salt it's usually smaller, and in an alloy it also counts how the atoms share the space.", "Our own script averages the atoms' charges, and gives any maximum of the density on a bond between two like atoms of a non-metal or metalloid to those atoms.", "Electrons between the atoms, as in an electride, count as an atom's unless the density has a maximum there."], "structure": {"cell": {"a": 4.565, "c": 10.118}, "sites": [["Ba", "1a", 0, 0, 0], ["Mg", "1b", 0, 0, 0.5], ["Mg", "1d", 0.5, 0.5, 0.5], ["Mg", "4i", 0, 0.5, 0.2802], ["Si", "2h", 0.5, 0.5, 0.1253]], "relaxed_in": "r²SCAN", "starting_structure": "a calculated one from the Alexandria database"}, "values": {"mean_charges_e": {"Ba": 1.17, "Mg": 0.56, "Si": -2.27}, "charges_of_unlike_sites_e": {"Mg1": -1.12, "Mg2": -0.24, "Mg3": 1.18}, "mean_basin_volumes_Å3": {"Ba": 27.1, "Mg": 17.4, "Si": 39.7}}, "ground_state": {"method": "r²SCAN", "program": "our DFT code", "energy_above_hull_meV_per_atom": 34, "magnetic_order": "none"}, "run_times": {"this_property": ["Our DFT code, r²SCAN single point with Bader charges (9 atoms, 432 k-points): 22 s on 4 vCPUs (AMD EPYC)."]}}